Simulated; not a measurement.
{"formula": "GaSbO4", "space_group": "I4_1md", "property": "spin–orbit splittings at the band edges", "method": {"name": "r²SCAN with spin–orbit coupling", "program": "dft", "known_error": "In our tests on 11 semiconductors with no atom heavier than tellurium, r²SCAN's split-off energies were typically 5% under the measured ones (in Carrier and Wei, arXiv:cond-mat/0403409), while its gaps are usually too narrow, and its spin splittings have had only one test against measurement (Sakano et al., arXiv:1205.3005)."}, "notes": ["The bands, and so the gap, were made self-consistent with spin–orbit coupling, with no atom moved.", "The remaining notes are on the crystal's structure and ground state.", "The gap in r²SCAN is typically 20 to 30% too narrow, by our tests."], "values": {"r²SCAN_gap_without_the_coupling_eV": 1.73, "r²SCAN_gap_with_the_coupling_eV": 1.73, "valence_top_at": "Γ", "conduction_bottom_at": "Γ", "valence_spin_splitting_meV": 0, "valence_spin_splitting_coefficient_α_eV_Å": "under 0.05", "conduction_spin_splitting_meV": 0, "conduction_spin_splitting_coefficient_α_eV_Å": "under 0.05"}, "structure": {"cell": {"a": 6.509, "c": 6.091}, "sites": [["Ga", "4a", 0, 0, 0], ["Sb", "4a", 0, 0, 0.4858], ["O", "8b", 0, 0.1917, 0.7418], ["O", "8b", 0, 0.1976, 0.2445]], "relaxed_in": "r²SCAN", "starting_structure": "a calculated one from the Open Quantum Materials Database"}, "ground_state": {"method": "r²SCAN", "program": "dft", "energy_above_hull_meV_per_atom": 0, "magnetic_order": "none"}, "notes_on_the_results": {"notes": ["Without the coupling, neither edge is a threefold level that lies clear of the other bands, so no split-off energy is given.", "Spins at the valence edge: the band's two branches lie within 1 meV of each other. Near Γ they have no splitting that is linear in k, or one with a coefficient under 0.05 eV Å.", "Spins at the conduction edge: the band's two branches lie within 1 meV of each other. Near Γ they have no splitting that is linear in k, or one with a coefficient under 0.05 eV Å. The fit gives about 0.044, which is too small to be resolved here."]}, "run_times": {"this_property": ["r²SCAN+SOC single point with band energies (12 atoms, 4×4×4 k-mesh, with a search for the band edges over many further k-points): 19 s on 16 vCPUs (AMD EPYC)."]}}